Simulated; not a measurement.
{"formula": "La2Si3O9", "space_group": "P6_3/m", "property": "point defect", "of": {"defect": "O vacancy", "site": ["O", "6h", 0.0338, 0.7938, 0.25]}, "method": {"name": "r²SCAN supercell at one k-point, searched from several starting structures in PBEsol, corrected for its size, and set against HSE06's band edges", "program": "VASP 6.6.1, with our DFT code for the band edges and the permittivity, and pydefect 0.10.1 for the correction", "known_error": "Seven anion vacancies' levels were 0.6 eV from measured ones on average; formation energies were 0.5 eV off for Schottky and Frenkel pairs, nearly all in halides, and a like calculation of neutral oxygen vacancies was 0.8 eV off."}, "notes": ["Charges from +2 to 0 were calculated, in a supercell of 84 atoms whose images lie 10.2 Å apart. There, at one mean-value k-point, away from Γ, VASP relaxed nine defect structures with PBEsol, and then, with r²SCAN, the best at each charge that the defect held. A relaxation stops, often at its first step in the second functional, once it is predicted to gain under 4 meV more in the first or 8 meV in the second, and that gain is counted. One that runs out of steps may have up to 50 meV left. The size correction (after Kumagai and Oba) uses a static permittivity of 7.8 to 9.8 by axis. Of two sites it is on the one that is lowest at a charge of +2, by 0.25 eV in PBEsol. Its other charges were started only there, and on another site its levels may differ.", "Only the nearest neighbours are listed, so longer bonds may be left out.", "The remaining notes are on the crystal's structure and ground state.", "The gap in r²SCAN is typically 20 to 30% too narrow, by our tests."], "caution": "Some of these results are doubtful; see the notes after them.", "structure": {"cell": {"a": 6.786, "c": 10.161}, "sites": [["La", "4f", "1/3", "2/3", 0.0272], ["Si", "6h", 0.2738, 0.0398, 0.25], ["O", "6h", 0.0338, 0.7938, 0.25], ["O", "12i", 0.0419, 0.6362, 0.6175]], "relaxed_in": "r²SCAN", "starting_structure": "a calculated one from the Materials Project"}, "values": {"stable_charges": null, "transition_levels": null, "formation_energy_with_fermi_level_at_valence_band_top_eV": null, "formation_energy_with_fermi_level_in_mid_gap_eV": null}, "ground_state": {"method": "r²SCAN", "program": "our DFT code", "energy_above_hull_meV_per_atom": 43, "magnetic_order": "none"}, "notes_on_the_results": {"notes": ["The band edges are HSE06's, by our DFT code, 6.1 eV apart. Aligned by the mean electrostatic potential, HSE06's valence-band top lies 0.78 eV below r²SCAN's, and its conduction-band bottom 0.41 eV above r²SCAN's, whose gap is 4.91 eV with the supercell's settings. Unless it is said below, a deep level stays put while those edges move, so its depth changes by that edge's shift.", "The defect's levels aren't settled, since at a charge of +1 the whole cell rearranged. Started from the same rearrangement, the perfect supercell falls by 0.30 eV in PBEsol, so at the search's rough settings the crystal itself isn't stable.", "The study goes on without counting those runs of the defect, so none of the numbers below is settled. As the Fermi level rises through the gap, the defect's charge goes from +2 to 0. (+2/0) lies 2.49 eV above the valence-band top and 3.61 eV below the conduction-band bottom. It takes more than one electron at once (negative U), and there the charge +1 lies 0.66 eV higher.", "At a charge of +2, one Si atom nearby moves 1.2 Å away from the site, and then has 4 O at 1.60 to 1.73 Å. At a charge of 0, its 2 nearest Si (at first 1.64 Å away) move by 0.1 to 0.4 Å inwards.", "Formation energy, not settled: 1.10 eV with the Fermi level in mid-gap (−3.89 eV at the valence-band top and 1.10 eV at the conduction-band bottom), under the conditions of growth that favour the defect most, with a chemical potential, counted from the element at 0 K, of −4.53 eV for O, in equilibrium with elemental Si and solid SiO₂ from the Materials Project. Under the conditions that favour it least, it costs 3.43 eV more. Where the energy is below zero, the defect would form until it had moved the Fermi level. These energies put the crystal 43 meV per atom above its competing phases of other formulas, so it is taken as level with them, which narrows the chemical potentials' range or fixes them.", "At a charge of +1 and 0 at least one starting structure didn't settle, or rearranged the whole cell, and is left out. Much of the conduction-band bottom lies on La, whose 4f levels r²SCAN misplaces, so the defect's levels are less sure than usual. No run was made at a negative charge, since the search stops where PBEsol shows no level of the defect's own for more electrons, so such a state isn't ruled out.", "These further numbers aren't settled. Another state at a charge of +1 isn't counted, since the whole cell rearranged. If it is counted, then by r²SCAN's own states, at +2, +1 and 0, (+2/+1) lies 2.23 eV above the valence-band top, and (+1/0) lies 2.76 eV above the valence-band top. A rearranged cell's energy may include the 0.30 eV that the perfect supercell gains too.", "The remaining notes are on the crystal's structure and ground state.", "Learned potentials relaxed some other structures of this formula and put them higher, and DFT didn't calculate them, so one may still be lower."]}, "run_times": {"this_property": ["Our DFT code, r²SCAN single point (28 atoms, 48 k-points): 12 s on 4 vCPUs (Intel Xeon 6975P-C).", "Our DFT code, HSE06 single point with band energies (28 atoms, 18 k-points, bands at 1 k-point): 74 s on 16 vCPUs (AMD EPYC).", "Our DFT code, r²SCAN single point with band energies (28 atoms, 75 k-points, bands at 4 k-points): 9 s on 4 vCPUs (Intel Xeon 6975P-C).", "Our DFT code, r²SCAN DFPT Γ-point phonons, permittivity and Born charges with their ground state (28 atoms, 48 k-points, further k-points of its own for the field's response): 55 s on 16 vCPUs (AMD EPYC).", "pydefect, finite-size charge corrections, 8 runs: 2 to 3 s each on 4 vCPUs, summing to 19 s.", "Its runs, timed or not, include those on the perfect crystal, and any on an element, but not those behind its hull of competing phases."]}}